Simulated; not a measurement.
{"formula": "Mn3Pt4Al", "space_group": "I4/mmm", "property": "magnetic ground state among collinear orders", "method": {"name": "r²SCAN", "program": "dft", "known_error": "On metals of V to Ni other than oxides and halides in our tests, it told rightly whether a magnet has a net moment or is an antiferromagnet in 82 of 96, made strong magnets' net moments 14% too large on average, and gave moments to 13 of 22 that have no magnetic order. Its competing phases and elements may have used any of our builds. Put on one zero, their energies agreed within 0.13 meV per atom in nine of ten, but about one magnetic run in fifty ended in another state."}, "notes": ["The moments are spins alone, and a site's is that within a sphere whose radius is about 0.4 of its atom's shortest bond.", "A label such as Mn1 counts that element's sites, in the structure's order.", "The values with spin–orbit coupling rest on a further run, with no atom moved and the spins started along c. All the others leave it out.", "Plain r²SCAN's moments in the antiferromagnetic metals that we tested were about right where the measured ones are large, but 1 to 2 μB too high where those are about 2 μB or less. Plain r²SCAN also gives moments, small or large, to many metals that have no magnetic order.", "r²SCAN's large moments on Mn made several metals' volumes over 5% too large in our tests."], "caution": "Some of these results are doubtful; see the notes after them.", "structure": {"cell": {"a": 4.058, "c": 14.263}, "sites": [["Mn", "2a", 0, 0, 0], ["Mn", "4e", 0, 0, 0.2494], ["Pt", "8g", 0, 0.5, 0.121], ["Al", "2b", 0, 0, 0.5]], "relaxed_in": "r²SCAN", "starting_structure": "a calculated one from the Alexandria database"}, "values": {"magnetic_order": "antiferromagnetic", "kind_of_order_is_decided_in_this_method": true, "net_moment_μB_per_formula_unit": 0.0, "site_moments_μB": {"Mn1": [3.96, -3.96], "Mn2": [4.09, -4.09]}, "with_spin_orbit": {"sizes_of_spin_moments_μB": {"Mn": {"from": 3.94, "to": 4.08}}}, "without_it_on_the_same_k_points": {"sizes_of_spin_moments_μB": {"Mn": {"from": 3.96, "to": 4.09}}}, "list_of_orders": [{"order": "the ground state's order (spins opposed in half of the Mn2–Mn2 pairs at 2.89 Å, none of the Mn1–Mn2 pairs at 3.54 Å and all of the Mn1–Mn1 pairs at 4.08 Å)", "energy_meV_per_magnetic_atom": -80}, {"order": "spins opposed in all of the Mn2–Mn2 pairs at 2.89 Å, all of the Mn1–Mn2 pairs at 3.54 Å and none of the Mn1–Mn1 pairs at 4.08 Å", "energy_meV_per_magnetic_atom": -72}, {"order": "spins opposed in all of the Mn2–Mn2 pairs at 2.89 Å, half of the Mn1–Mn2 pairs at 3.54 Å and none of the Mn1–Mn1 pairs at 4.08 Å", "energy_meV_per_magnetic_atom": -66}, {"order": "parallel spins", "energy_meV_per_magnetic_atom": 0}]}, "ground_state": {"method": "r²SCAN", "program": "dft", "energy_above_hull_meV_per_atom": 16}, "notes_on_the_results": {"notes": ["By their coarse meshes of k-points, the list's energies can be several meV off.", "Spins are opposed in half of the Mn2–Mn2 pairs at 2.87 Å and in none of the Mn1–Mn2 pairs at 3.56 Å. The spins form alternating (110) layers, 2.9 Å apart.", "This is the lowest state found from nine collinear starts. The list's distances and energies, per Mn, are from rougher runs with fewer k-points, on the structure relaxed from parallel spins. With the two compared states relaxed and with the full k-points, this state lies 84 meV per Mn below parallel spins. The list leaves out further states, from −29 up.", "In its magnetic order, a distortion strains the crystal by up to 0.4%, which is averaged out in the structure that is given."]}}